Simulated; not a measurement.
{"material": "Nb(110) on SiO₂(0001) (quartz structure)", "family": "metal films on ceramics with which they would react", "design": {"metal": "Nb(110)", "substrate": "SiO2(0001)"}, "interface": "Nb(110) on SiO₂(0001) (quartz structure)", "metal_structure": "bcc", "model": "A clean film on a clean face, at 0 K. It is strained to a common cell with at least six of its atoms to a layer, and never to a smaller one or a multiple of that, even where the two lattices match, so it usually meets the face at many different sites. The work of adhesion is the work to part them, or twice the metal's surface energy if that is less. The contact angle follows from it by the Young–Dupré equation.", "method": "r²SCAN+rVV10 with PAW, in the DFT code. The learned potential PET-MAD searched for the face's reconstruction and the film's placing, and DFT relaxed the lowest that it found, with the ceramic's lower half held and the film's outer layers rigid. There is no dipole correction. Each material's crystal, the ceramic's surface energy and the metal's were calculated once beforehand, and aren't among this design's timed runs. The crystals are from the DFT code, and a surface energy whose method isn't given above is from the DFT code.", "check_against_measurements": {"summary": "This method failed its check. On 45 pairs that would react, changes in the work of adhesion were 1.3 J/m² from those of liquid drops, mostly read at second hand, where 0.45 was allowed and predicting none gives 0.94. Under half of the large changes had the right sign. The drops' works were divided by 0.78, for temperature. A real drop lies on the products of its reaction, while this film lies on the unreacted crystal. The angle was not scored, and the height and any barrier are unchecked.", "properties": {}}, "known_limit": "The work to part is the strained film's, while the metal's surface energy is the unstrained one. The contact angle, the cap on the work of adhesion and any interface energy therefore mix the two, and may be biased where the strain changes the film's area by over 5%, as it does in this cell. The size of that bias wasn't calculated.", "work_of_adhesion_J_per_m2": 0.28, "work_to_part_J_per_m2": 0.28, "work_to_part_before_sides_relax_J_per_m2": 0.29, "work_to_part_by_PET_MAD_J_per_m2": 0.18, "given_back_as_sides_relax_J_per_m2": {"film": 0.0, "ceramic": 0.0}, "contact_angle_degrees": null, "metal_surface_energy_J_per_m2": 2.48, "ceramic_surface_energy_mean_of_both_faces_J_per_m2": 0.79, "first_layer_above_highest_ceramic_atom_angstrom": 3.37, "first_layer_to_nearest_ceramic_atom": {"Nb–O": {"least_angstrom": 3.35, "mean_angstrom": 3.62, "film_atoms": 10, "film_atoms_near_the_least": 8, "near_means_within_angstrom": 0.35}, "Nb–Si": {"least_angstrom": 4.2, "mean_angstrom": 4.31, "film_atoms": 10, "film_atoms_near_the_least": 10, "near_means_within_angstrom": 0.35}}, "in_the_top_angstrom_of_a_cell_of_the_bare_face": "3 O and 2 Si", "area_angstrom2": 82.3, "film_principal_strains": [0.0455, 0.0244], "angle_as_laid_between_film_shortest_in_plane_bond_and_face_shortest_repeat_degrees": 25.3, "k_mesh": [5, 2, 1], "electron_barrier_with_HSE06_edges_eV": 2.13, "ceramic_HSE06_gap_on_its_mesh_eV": 7.91, "barrier_range_over_the_middle_atoms_eV": 0.15, "barrier_definition": "The bulk's HSE06 conduction edge, lined up on the electrostatic potential at the slab's middle atoms, less the slab's r²SCAN+rVV10 Fermi level. The range is the span of those atoms' line-ups. That span is between single sites of a thin, relaxed slab, and isn't the mean's error. In 173 test designs the innermost atoms alone moved the mean by at most about 0.25 eV.", "structure_relaxed_by_PET_MAD": {"cell_angstrom": [[-2.436, 4.22, 0.0], [-14.618, -8.44, 0.0], [0.0, 0.0, 34.783]], "elements": ["O", "O", "O", "O", "Si", "Si", "Si", "Si", "O", "O", "O", "O", "O", "O", "O", "O", "Si", "Si", "Si", "Si", "O", "O", "O", "O", "O", "O", "O", "O", "Si", "Si", "Si", "Si", "O", "O", "O", "O", "O", "O", "O", "O", "Si", "Si", "Si", "Si", "O", "O", "O", "O", "O", "O", "O", "O", "Si", "Si", "Si", "Si", "O", "O", "O", "O", "O", "O", "O", "O", "Si", "Si", "Si", "Si", "O", "O", "O", "O", "O", "O", "O", "O", "Si", "Si", "Si", "Si", "O", "O", "O", "O", "O", "O", "O", "O", "Si", "Si", "Si", "Si", "O", "O", "O", "O", "O", "O", "O", "O", "Si", "Si", "Si", "Si", "O", "O", "O", "O", "Nb", "Nb", "Nb", "Nb", "Nb", "Nb", "Nb", "Nb", "Nb", "Nb", "Nb", "Nb", "Nb", "Nb", "Nb", "Nb", "Nb", "Nb", "Nb", "Nb", "Nb", "Nb", "Nb", "Nb", "Nb", "Nb", "Nb", "Nb", "Nb", "Nb", "Nb", "Nb", "Nb", "Nb", "Nb", "Nb", "Nb", "Nb", "Nb", "Nb"], "positions_angstrom": [[-10.335, -1.933, 5.584], [-12.771, -6.153, 5.584], [-3.026, 2.287, 5.584], [-5.462, -1.933, 5.584], [-8.488, -4.767, 6.124], [-13.361, -4.767, 6.124], [-1.179, -0.547, 6.124], [-6.052, -0.547, 6.124], [-12.398, -3.543, 5.731], [-14.834, -7.763, 5.731], [-5.089, 0.677, 5.731], [-7.525, -3.543, 5.731], [-9.951, -4.5, 5.5], [-14.824, -4.5, 5.5], [-2.642, -0.28, 5.5], [-7.515, -0.28, 5.5], [-10.864, -3.343, 6.151], [-13.3, -7.563, 6.151], [-3.554, 0.877, 6.151], [-5.991, -3.343, 6.151], [-8.633, -4.883, 7.738], [-13.506, -4.883, 7.738], [-1.324, -0.663, 7.738], [-6.196, -0.663, 7.738], [-10.732, -3.395, 7.778], [-15.604, -3.395, 7.778], [-3.422, 0.825, 7.778], [-8.295, 0.825, 7.778], [-9.812, -4.351, 8.711], [-14.685, -4.351, 8.711], [-2.503, -0.132, 8.711], [-7.375, -0.132, 8.711], [-10.775, -5.514, 9.27], [-15.648, -5.514, 9.27], [-3.466, -1.294, 9.27], [-8.338, -1.294, 9.27], [-9.106, -3.663, 9.984], [-13.979, -3.663, 9.984], [-1.797, 0.557, 9.984], [-6.67, 0.557, 9.984], [-8.447, -2.298, 10.525], [-13.32, -2.298, 10.525], [-1.138, 1.922, 10.525], [-6.011, 1.922, 10.525], [-11.841, -2.517, 11.128], [-14.277, -6.737, 11.128], [-4.532, 1.703, 11.128], [-6.968, -2.517, 11.128], [-9.397, -1.733, 11.708], [-11.833, -5.953, 11.708], [-2.087, 2.487, 11.708], [-4.524, -1.733, 11.708], [-10.876, -1.959, 12.306], [-13.313, -6.179, 12.306], [-3.567, 2.261, 12.306], [-6.004, -1.959, 12.306], [-8.919, -4.775, 12.957], [-13.817, -4.778, 12.938], [-1.644, -0.568, 12.95], [-6.494, -0.562, 12.965], [-10.86, -3.073, 13.495], [-13.304, -7.285, 13.501], [-3.56, 1.151, 13.499], [-5.991, -3.074, 13.495], [-9.918, -4.228, 14.095], [-14.807, -4.236, 14.083], [-2.631, -0.017, 14.094], [-7.49, -0.008, 14.101], [-10.761, -5.489, 14.652], [-15.671, -5.477, 14.654], [-3.495, -1.246, 14.694], [-8.337, -1.256, 14.684], [-9.154, -3.619, 15.398], [-14.008, -3.647, 15.369], [-1.829, 0.577, 15.374], [-6.725, 0.604, 15.402], [-8.616, -2.208, 15.933], [-13.463, -2.236, 15.893], [-1.302, 1.993, 15.897], [-6.196, 2.015, 15.942], [-12.185, -2.569, 16.856], [-14.636, -6.763, 16.854], [-4.927, 1.692, 16.92], [-7.349, -2.532, 16.919], [-9.65, -1.432, 16.93], [-12.069, -5.695, 16.887], [-2.351, 2.73, 16.904], [-4.794, -1.452, 16.958], [-12.087, -2.663, 18.463], [-14.51, -6.857, 18.458], [-4.79, 1.629, 18.525], [-7.245, -2.603, 18.526], [-13.546, -2.45, 19.132], [-1.337, 1.812, 19.157], [-6.232, 1.874, 19.238], [-8.7, -2.372, 19.2], [-11.489, -4.083, 18.928], [-16.347, -4.062, 18.902], [-4.218, 0.198, 18.986], [-9.121, 0.186, 19.003], [-12.055, -5.524, 18.483], [-2.306, 2.932, 18.495], [-4.779, -1.248, 18.551], [-9.665, -1.256, 18.527], [-13.548, -5.704, 19.049], [-3.794, 2.768, 19.089], [-6.274, -1.45, 19.121], [-11.159, -1.487, 19.07], [-6.602, -0.919, 22.507], [-9.286, 0.343, 22.54], [-9.529, -2.586, 22.505], [-12.216, -1.281, 22.531], [-12.489, -4.236, 22.563], [-15.191, -2.992, 22.547], [-15.445, -5.943, 22.536], [-18.125, -4.697, 22.538], [-18.368, -7.689, 22.525], [-6.392, 2.021, 22.466], [-5.162, -0.06, 24.647], [-7.834, 1.206, 24.646], [-8.08, -1.746, 24.646], [-10.763, -0.47, 24.654], [-11.01, -3.414, 24.653], [-13.697, -2.143, 24.651], [-13.947, -5.098, 24.657], [-16.627, -3.835, 24.655], [-16.869, -6.796, 24.648], [-19.546, -5.541, 24.643], [-6.626, -0.885, 26.952], [-9.306, 0.381, 26.952], [-9.549, -2.573, 26.952], [-12.229, -1.307, 26.952], [-12.473, -4.261, 26.952], [-15.153, -2.995, 26.952], [-15.396, -5.949, 26.952], [-18.077, -4.683, 26.952], [-18.32, -7.637, 26.952], [-6.382, 2.069, 26.952], [-5.164, -0.041, 29.283], [-7.844, 1.225, 29.283], [-8.087, -1.729, 29.283], [-10.767, -0.463, 29.283], [-11.011, -3.417, 29.283], [-13.691, -2.151, 29.283], [-13.935, -5.105, 29.283], [-16.615, -3.839, 29.283], [-16.858, -6.793, 29.283], [-19.538, -5.527, 29.283]]}, "structure_relaxed_by_DFT": {"cell_angstrom": [[-2.436, 4.22, 0.0], [-14.618, -8.44, 0.0], [0.0, 0.0, 34.783]], "elements": ["O", "O", "O", "O", "Si", "Si", "Si", "Si", "O", "O", "O", "O", "O", "O", "O", "O", "Si", "Si", "Si", "Si", "O", "O", "O", "O", "O", "O", "O", "O", "Si", "Si", "Si", "Si", "O", "O", "O", "O", "O", "O", "O", "O", "Si", "Si", "Si", "Si", "O", "O", "O", "O", "O", "O", "O", "O", "Si", "Si", "Si", "Si", "O", "O", "O", "O", "O", "O", "O", "O", "Si", "Si", "Si", "Si", "O", "O", "O", "O", "O", "O", "O", "O", "Si", "Si", "Si", "Si", "O", "O", "O", "O", "O", "O", "O", "O", "Si", "Si", "Si", "Si", "O", "O", "O", "O", "O", "O", "O", "O", "Si", "Si", "Si", "Si", "O", "O", "O", "O", "Nb", "Nb", "Nb", "Nb", "Nb", "Nb", "Nb", "Nb", "Nb", "Nb", "Nb", "Nb", "Nb", "Nb", "Nb", "Nb", "Nb", "Nb", "Nb", "Nb", "Nb", "Nb", "Nb", "Nb", "Nb", "Nb", "Nb", "Nb", "Nb", "Nb", "Nb", "Nb", "Nb", "Nb", "Nb", "Nb", "Nb", "Nb", "Nb", "Nb"], "positions_angstrom": [[-10.335, -1.933, 5.584], [-12.771, -6.153, 5.584], [-3.026, 2.287, 5.584], [-5.462, -1.933, 5.584], [-8.488, -4.767, 6.124], [-13.361, -4.767, 6.124], [-1.179, -0.547, 6.124], [-6.052, -0.547, 6.124], [-12.398, -3.543, 5.731], [-14.834, -7.763, 5.731], [-5.089, 0.677, 5.731], [-7.525, -3.543, 5.731], [-9.951, -4.5, 5.5], [-14.824, -4.5, 5.5], [-2.642, -0.28, 5.5], [-7.515, -0.28, 5.5], [-10.864, -3.343, 6.151], [-13.3, -7.563, 6.151], [-3.554, 0.877, 6.151], [-5.991, -3.343, 6.151], [-8.633, -4.883, 7.738], [-13.506, -4.883, 7.738], [-1.324, -0.663, 7.738], [-6.196, -0.663, 7.738], [-10.732, -3.395, 7.778], [-15.604, -3.395, 7.778], [-3.422, 0.825, 7.778], [-8.295, 0.825, 7.778], [-9.812, -4.351, 8.711], [-14.685, -4.351, 8.711], [-2.503, -0.132, 8.711], [-7.375, -0.132, 8.711], [-10.775, -5.514, 9.27], [-15.648, -5.514, 9.27], [-3.466, -1.294, 9.27], [-8.338, -1.294, 9.27], [-9.106, -3.663, 9.984], [-13.979, -3.663, 9.984], [-1.797, 0.557, 9.984], [-6.67, 0.557, 9.984], [-8.447, -2.298, 10.525], [-13.32, -2.298, 10.525], [-1.138, 1.922, 10.525], [-6.011, 1.922, 10.525], [-11.841, -2.517, 11.128], [-14.277, -6.737, 11.128], [-4.532, 1.703, 11.128], [-6.968, -2.517, 11.128], [-9.397, -1.733, 11.708], [-11.833, -5.953, 11.708], [-2.087, 2.487, 11.708], [-4.524, -1.733, 11.708], [-10.876, -1.959, 12.306], [-13.313, -6.179, 12.306], [-3.567, 2.261, 12.306], [-6.004, -1.959, 12.306], [-8.92, -4.766, 12.928], [-13.814, -4.771, 12.917], [-1.64, -0.56, 12.929], [-6.491, -0.554, 12.94], [-10.867, -3.083, 13.474], [-13.31, -7.298, 13.477], [-3.565, 1.139, 13.476], [-5.995, -3.086, 13.473], [-9.922, -4.236, 14.085], [-14.81, -4.242, 14.078], [-2.632, -0.023, 14.09], [-7.49, -0.016, 14.096], [-10.763, -5.512, 14.594], [-15.669, -5.499, 14.603], [-3.492, -1.268, 14.643], [-8.332, -1.282, 14.632], [-9.15, -3.626, 15.366], [-14.01, -3.646, 15.344], [-1.829, 0.58, 15.351], [-6.717, 0.6, 15.373], [-8.602, -2.213, 15.916], [-13.458, -2.23, 15.874], [-1.296, 2.0, 15.885], [-6.186, 2.016, 15.927], [-12.166, -2.553, 16.8], [-14.616, -6.746, 16.805], [-4.901, 1.703, 16.866], [-7.324, -2.539, 16.862], [-9.636, -1.424, 16.88], [-12.062, -5.67, 16.835], [-2.344, 2.755, 16.859], [-4.788, -1.439, 16.908], [-12.068, -2.64, 18.424], [-14.493, -6.832, 18.427], [-4.771, 1.639, 18.49], [-7.221, -2.606, 18.488], [-13.538, -2.443, 19.056], [-1.33, 1.821, 19.092], [-6.225, 1.86, 19.159], [-8.69, -2.4, 19.122], [-11.451, -4.059, 18.849], [-16.318, -4.037, 18.833], [-4.183, 0.206, 18.908], [-9.066, 0.186, 18.922], [-12.039, -5.5, 18.447], [-2.295, 2.956, 18.468], [-4.765, -1.24, 18.52], [-9.64, -1.255, 18.495], [-13.54, -5.66, 18.979], [-3.791, 2.8, 19.024], [-6.268, -1.431, 19.049], [-11.147, -1.45, 18.998], [-6.563, -0.988, 22.511], [-9.242, 0.278, 22.544], [-9.487, -2.67, 22.514], [-12.172, -1.38, 22.525], [-12.43, -4.334, 22.553], [-15.122, -3.078, 22.53], [-15.368, -6.038, 22.527], [-18.045, -4.782, 22.53], [-18.282, -7.747, 22.534], [-6.333, 1.959, 22.504], [-5.117, -0.142, 24.627], [-7.789, 1.127, 24.629], [-8.035, -1.827, 24.624], [-10.719, -0.557, 24.631], [-10.962, -3.502, 24.631], [-13.65, -2.233, 24.627], [-13.898, -5.19, 24.632], [-16.575, -3.926, 24.628], [-16.815, -6.884, 24.63], [-19.496, -5.626, 24.626], [-6.581, -0.975, 26.868], [-9.261, 0.291, 26.868], [-9.505, -2.663, 26.868], [-12.185, -1.397, 26.868], [-12.428, -4.351, 26.868], [-15.108, -3.085, 26.868], [-15.352, -6.039, 26.868], [-18.032, -4.773, 26.868], [-18.276, -7.727, 26.868], [-6.337, 1.979, 26.868], [-5.119, -0.131, 29.198], [-7.799, 1.135, 29.198], [-8.043, -1.819, 29.198], [-10.723, -0.553, 29.198], [-10.967, -3.507, 29.198], [-13.647, -2.241, 29.198], [-13.89, -5.195, 29.198], [-16.57, -3.929, 29.198], [-16.814, -6.883, 29.198], [-19.494, -5.617, 29.198]]}, "notes_on_the_results": {"warnings": ["By PET-MAD's energies of known phases, these two would react, by 0.27 eV an atom. This is their contact before any new phase has grown."], "why_null": "Values of contact_angle_degrees that aren't known to be sound are left out."}, "run_times": ["search of a film's placings with PET-MAD (148 atoms): 146 s on 16 vCPUs (AMD EPYC).", "r²SCAN+rVV10 relaxation of a slab, 5 runs (40 to 148 atoms): 72 to 392 s each on 16 vCPUs (Intel Xeon).", "r²SCAN+rVV10 relaxation of a joined cell (148 atoms): 809 s on 16 vCPUs (Intel Xeon).", "r²SCAN+rVV10 relaxation of a bare slab, 2 runs (108 atoms): 123 to 161 s each on 16 vCPUs (AMD EPYC, Intel Xeon).", "r²SCAN+rVV10 relaxation of a bare film in the DFT code, 2 runs (40 atoms): 69 to 83 s each on 16 vCPUs (AMD EPYC).", "r²SCAN+rVV10 single point of a crystal (9 atoms): 11 s on 16 vCPUs (Intel Xeon).", "HSE06 single point of a crystal (9 atoms): 10 s on 16 vCPUs (AMD EPYC).", "r²SCAN+rVV10 single point of a joined cell (148 atoms): 125 s on 16 vCPUs (Intel Xeon)."]}